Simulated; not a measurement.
{"formula": "La2SbS5", "space_group": "Pbam", "property": "optical response and colour of a metal", "method": {"name": "r²SCAN", "program": "dft", "known_error": "In our tests on 21 metals, its reflectance near 633 nm missed the measured one by 4 percentage points in the median, but by 19 to 28 in copper, TiN and AuAl₂, and in an earlier test by 38 in VN."}, "notes": ["The spectrum is that of independent particles, without local fields or spin–orbit coupling. The free electrons' damping isn't calculated, but taken as 0.1 eV. The transitions between bands are smeared by 0.1 eV, and their lifetimes, which would smooth peaks and dips, are left out.", "A reflectance is a flat surface's at normal incidence, and the colour is that of its mirror reflection in daylight. They and ε are means over polarisations. The film is free-standing and has that mean ε, and the sunlight is AM1.5G. The sphere is far smaller than the wavelength, and a value for a range is a mean over photon energy.", "r²SCAN misplaces the f levels of La, so the transitions from or to them are unreliable.", "The lowest plasmon is taken as the first energy at which ε₁ rises through zero with an ε₂ under 2, or under 5 if that zero is sharp. The strongest peak of energy loss can lie far higher. Over 8 eV ε₁ often grazes zero, so the plasmon can be many eV wide, and another zero could have counted. Its energy hasn't been tested against measurement."], "structure": {"cell": {"a": 7.82, "b": 11.429, "c": 4.12}, "sites": [["La", "4g", 0.0687, 0.3311, 0], ["Sb", "2b", 0, 0, 0.5], ["S", "2d", 0, 0.5, 0.5], ["S", "4g", 0.1883, 0.0692, 0], ["S", "4h", 0.1502, 0.7947, 0.5]], "relaxed_in": "r²SCAN", "starting_structure": "a calculated one from the Alexandria database"}, "values": {"unscreened_plasma_energy_of_free_electrons_eV": 1.88, "least_unscreened_plasma_energy_over_polarisations_eV": 1.21, "polarisation_of_plasmon_and_onset": "along c", "lowest_plasmon_eV": 16.63, "interband_onset_eV": 0.67, "reflectance_percent": {"450 nm": 32, "550 nm": 32, "633 nm": 31, "650 nm": 31}, "permittivity_at_633_nm": {"ε1": 11, "ε2": 4.3}, "interband_ε2": {"0.5 eV": 0.26, "0.75 eV": 1.4, "1 eV": 1.8, "1.25 eV": 1.9, "1.5 eV": 3.7, "2 eV": 4.5, "3 eV": 7.4, "5 eV": 12}, "colour_CIELAB": {"L*": 63, "a*": -1, "b*": -1, "C*": 2}, "sunlight_absorbed_by_an_opaque_piece_percent": 70, "daylight_through_a_10_nm_film_percent": 51, "width_of_hyperbolic_range_eV": 0.27, "absorption_of_a_small_sphere_in_water_um2_per_um3": {"400 to 700 nm": 7.4, "700 to 1350 nm": 2.3}, "mean_interband_ε2_from_800_to_2500_nm": 1.8}, "ground_state": {"method": "r²SCAN", "program": "dft", "energy_above_hull_meV_per_atom": 10, "magnetic_order": "none"}, "notes_on_the_results": {"notes": ["The free electrons' plasma energy is 1.88 eV (1.5 along a, 1.2 along b and 2.6 along c). The plasmon is given for light polarised along c, where the crystal conducts best. That polarisation's ε₁ first rises through zero at 0.77 eV, but with an ε₂ of 2.8 that is too damped to count as a plasmon. With such a loss a zero counts only if its width is under a fifth of its energy, and this one's width is 0.18 eV, which depends on the assumed damping. The lowest zero that is sharp, or has little loss, is the plasmon at 16.63 eV.", "Up to 8 eV, the mean ε₂ of the transitions between bands has local peaks of 8.3 at 2.7 eV and 12 at 5.0 eV. For light polarised along c, the ε₂ of the transitions between bands first reaches 1 at 0.67 eV. A clear window, in which it stays under 1 just above the plasmon, is looked for only where the plasmon lies under 5 eV.", "At 633 nm, depending on the polarisation, it reflects 30% along a, 33% along b and 30% along c, a contrast of 3 points.", "Between 0.5 and 5 eV, a small sphere of it in water absorbs with its most prominent peak at 0.69 eV, where its cross-section for each volume is 8.2 μm² per μm³ and ε is −3.0 + 3.2i for the polarisation that absorbs most. By 5 eV that cross-section has risen further, to 33. The sphere's plasmon needs ε₁ near −3.5 and a small ε₂.", "From 0.41 eV to 0.68 eV the crystal is hyperbolic: ε₁ is negative for one polarisation and positive for another, and in both larger in size than ε₂. The loss matters least at 0.48 eV, where ε is 3.6 + 2.3i along a, 4.3 + 1.3i along b and −19 + 6.2i along c. Its lower end is set by the positive ε₁, and just beyond it ε is 1.6 + 2.2i along b. Its upper end is set by the negative ε₁, and just beyond it ε is −3.0 + 3.2i along c."]}, "run_times": {"this_property": ["r²SCAN single point with independent-particle optics (16 atoms, 168 k-points, 151 empty bands, k·p interpolation between the k-points): 49 min on 16 vCPUs (AMD EPYC)."]}}